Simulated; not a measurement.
{"formula": "Nb3AuC", "space_group": "Cmcm", "property": "electric field gradients and quadrupole couplings", "method": {"name": "r²SCAN", "program": "dft", "known_error": "These runs use's own PAW data, which differ from the ground state's."}, "notes": ["The gradients are for atoms at rest. Vzz is the tensor's principal value of largest size. A coupling is the size of eQVzz/h, for the isotope's tabulated quadrupole moment Q (Stone, IAEA, INDC(NDS)-0833, 2021). A site's number counts its element's sites in the structure's order.", "Spin–orbit coupling is left out, which can move the gradients at and beside Au. In our tests it moved some heavy elements' by next to nothing, and Bi's in Bi₂Se₃ by over half."], "caution": "Some of these results are doubtful; see the notes after them.", "structure": {"cell": {"a": 3.192, "b": 11.169, "c": 8.75}, "sites": [["Nb", "4c", 0, 0.0332, 0.25], ["Nb", "8f", 0, 0.3737, 0.0412], ["Au", "4c", 0, 0.7443, 0.25], ["C", "4a", 0, 0, 0]], "relaxed_in": "r²SCAN", "starting_structure": "a calculated one from the Alexandria database"}, "values": {"sites": {"Nb1": {"Vzz_1e21_V_per_m2": -11.8, "asymmetry": 0.8, "isotope": "93Nb", "quadrupole_coupling_size_MHz": 91.5, "highest_NQR_line_MHz": 14.4}, "Nb2": {"Vzz_1e21_V_per_m2": 8.76, "asymmetry": 0.28, "isotope": "93Nb", "quadrupole_coupling_size_MHz": 67.8, "highest_NQR_line_MHz": 11.2}, "Au": {"Vzz_1e21_V_per_m2": 28.0, "asymmetry": 0.73, "Vzz_axis": "along a", "isotope": "197Au", "quadrupole_coupling_size_MHz": 370, "highest_NQR_line_MHz": 201}, "C": {"Vzz_1e21_V_per_m2": 0.37, "asymmetry": 0.4}}}, "ground_state": {"method": "r²SCAN", "program": "dft", "energy_above_hull_meV_per_atom": 33, "magnetic_order": "none"}, "notes_on_the_results": {"notes": ["By Löwdin's projections in the DFT code, Au's d orbitals hold 9.45 electrons, and dxy + dx²−y² − (dxz + dyz)/2 − dz² is −0.06, with z along the axis of Vzz. These counts move charge from anions to cations, so they compare only between sites with like neighbours, and to about 0.03 electron. A positive imbalance makes Vzz more positive, but uneven p orbitals, which aren't counted, often outweigh it.", "The gradient at Au is less sure than the known error says. Those of linear gold(I) were 11 to 38% too small, and those of square-planar gold(III) up to 1.9 mm/s off, most of all where the measured one is near zero.", "At Nb1, Nb2 and C, a coarser mesh of k-points may change the gradient by up to a quarter, or by 0.04 × 10²¹ V/m² where it is small.", "Where the asymmetry is near 1, Vzz's sign and axis say little."]}, "run_times": {"this_property": ["r²SCAN single point with electric field gradients (10 atoms, 2,880 k-points): 2.8 min on 4 vCPUs (Intel Xeon).", "r²SCAN single point with electric field gradients on a coarser k-mesh as a check (10 atoms, 1,176 k-points): 84 s on 4 vCPUs (Intel Xeon).", "r²SCAN single point (10 atoms, 648 k-points): 29 s on 4 vCPUs (AMD EPYC).", "Together these used 19 vCPU-minutes."]}}